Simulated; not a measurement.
{"formula": "Ca4ZnCoSi4O14", "space_group": "P-4", "property": "relaxed structure and formation energy", "method": {"name": "r²SCAN+U (U = 2.3 eV on Co)", "program": "dft", "known_error": "On oxides and halides with a U in our tests, it missed measured formation enthalpies by 0.03 eV per atom and volumes by 1% on average. Its competing phases and elements may have used one too. Put on one zero, their energies agreed within 0.13 meV per atom in nine of ten, but about one magnetic run in fifty ended in another state."}, "notes": ["A learned potential took the relaxation's first steps, and DFT finished it. No distortion of lower symmetry was looked for, except any that an order of spins or orbitals brings, so the crystal may be unstable against one.", "The hull is built from a list of measured and predicted phases of these elements, in the same method. Most of those were relaxed by a learned potential and then loosely by DFT, which in a few left the potential's cell as it was.", "The energies of the metals with a U, and of O₂, F₂ and Cl₂, each have a shift that is fitted to measured formation enthalpies.", "A label such as O1 counts that element's sites, in the structure's order.", "Our list of phases has no other structure of this formula, so none was compared.", "In our tests on oxides, the gap in r²SCAN with a U missed measured ones by 0.5 eV on average, and was about as often too wide as too narrow.", "r²SCAN+U can choose the wrong magnetic order, or give one to a crystal that really has none."], "caution": "Some of these results are doubtful; see the notes after them.", "values": {"formation_energy_eV_per_atom": -3.039, "energy_above_hull_meV_per_atom": 11, "band_gap_eV": 3.61, "gap_is_direct": false, "least_direct_gap_eV": 3.75, "density_g_per_cm3": 3.37, "volume_Å3_per_atom": 12.74, "magnetic_order": "ferromagnetic", "kind_of_order_is_decided_in_this_method": false, "net_moment_μB_per_formula_unit": 3.0, "dimensions_of_bonding": 3, "is_polar": false, "nearest_neighbours_Å": {"Si–O": 1.6, "Zn–O": 1.93, "Co–O": 1.95, "Ca–O": 2.38}, "neighbours": {"Ca": "8 O at 2.38 to 2.73 Å", "Zn": "4 O at 1.93 Å [ZnO₄ tetrahedron]", "Co": "4 O at 1.95 Å [CoO₄ tetrahedron]", "Si": "4 O (1 at 1.60, 2 at 1.63 and 1 at 1.66 Å) [SiO₄ tetrahedron, angles 101 to 118°]", "O1": "2 Si at 1.66 Å (139° apart) and 2 Ca at 2.45 Å", "O2": "1 Si at 1.63 Å, 1 Zn at 1.93 Å (Si–O–Zn 117°) and 2 Ca at 2.40 and 2.66 Å", "O3": "1 Si at 1.60 Å and 3 Ca (1 at 2.44 and 2 at 2.73 Å)", "O4": "1 Si at 1.63 Å, 1 Co at 1.95 Å (Si–O–Co 116°) and 2 Ca at 2.38 and 2.67 Å"}, "shortest_distances_of_other_pairs_Å": {"Ca–Si": 3.01, "Zn–Si": 3.03, "Co–Si": 3.04, "Si–Si": 3.12, "Ca–Ca": 3.73, "Ca–Zn": 3.82, "Ca–Co": 3.83}, "lowest_mixture_of_other_formulas": [{"formula": "CaSiO3", "space_group": "P-1", "share_of_atoms": 0.833, "formation_energy_eV_per_atom": -3.365, "structure_is_from": "the Materials Project"}, {"formula": "CoO", "space_group": "P6_3mc", "share_of_atoms": 0.083, "formation_energy_eV_per_atom": -1.233, "structure_is_from": "the Materials Project"}, {"formula": "ZnO", "space_group": "P6_3mc", "share_of_atoms": 0.083, "formation_energy_eV_per_atom": -1.71, "structure_is_from": "the Materials Project"}], "energy_above_that_mixture_meV_per_atom": 11}, "structure": {"cell": {"a": 7.821, "c": 4.997}, "sites": [["Ca", "4h", 0.1682, 0.3311, 0.4977], ["Zn", "1a", 0, 0, 0], ["Co", "1c", 0.5, 0.5, 0], ["Si", "4h", 0.1403, 0.6414, 0.9321], ["O", "2g", 0, 0.5, 0.8157], ["O", "4h", 0.0807, 0.8148, 0.7785], ["O", "4h", 0.1424, 0.6419, 0.2517], ["O", "4h", 0.3137, 0.5834, 0.7768]], "relaxed_in": "r²SCAN+U (U = 2.3 eV on Co)", "before_relaxation": {"source": "a calculated one from the Alexandria database", "space_group": "P-4", "cell": {"a": 7.907, "c": 5.067}, "sites": [["Ca", "4h", 0.1755, 0.3348, 0.4993], ["Zn", "1a", 0, 0, 0], ["Co", "1c", 0.5, 0.5, 0], ["Si", "4h", 0.1425, 0.6391, 0.9329], ["O", "2g", 0, 0.5, 0.8161], ["O", "4h", 0.0879, 0.8147, 0.7821], ["O", "4h", 0.1483, 0.6376, 0.251], ["O", "4h", 0.3136, 0.5771, 0.7745]]}}, "notes_on_the_results": {"notes": ["The lowest orders that were compared lie within 1 meV per magnetic atom of each other, so in this method the crystal would order only below about 10 K, if at all, unless other pairs of spins couple more strongly.", "Through its 8 O, Ca shares a face with 1 Ca, edges with 4 Ca and 3 Si, and corners with 2 Zn, 2 Co and 3 Si. Through its 4 O, Zn shares corners with 8 Ca and 4 Si. Through its 4 O, Co shares corners with 8 Ca and 4 Si. Through its 4 O, Si shares edges with 3 Ca, and corners with 3 Ca, 1 Zn, 1 Co and 1 Si (Si–O–Si 139°).", "The formation energy is relative to fcc Ca, hcp Zn, Co's fitted energy, diamond Si and O₂'s fitted energy.", "The CoO in the mixture lies 4 meV per atom below its usual form, which is in space group Fm-3m (COD 1533087).", "The magnetic order is undecided, since the lowest states are too close to rank with confidence.", "Occupations of the d shells' natural orbitals, out of 1 for each spin, with U = 2.3 eV on Co: Co, majority 1.00 × 2, 0.99 × 3 and minority 1.00 × 2, 0.10, 0.09 × 2.", "The electrons with a U may settle in several states, and this is the lowest that a search found in this cell.", "The band gap runs from the top of the valence bands at M in the minority spin to the bottom of the conduction bands at Γ in the other. The least direct gap within one spin lies at Γ."]}, "run_times": {"relaxation_and_ground_state": ["The learned potential PET-OMat, first guess at the structure, which DFT may not use (24 atoms): 8 s on 4 vCPUs (AMD EPYC).", "r²SCAN+U single point, 7 runs (24 atoms, spin-polarised): from 18 s (16 k-points, light settings) to 37 s (45 k-points) on 4 vCPUs (AMD EPYC), summing to 3.4 min.", "r²SCAN+U single point, 7 runs (spin-polarised): from 17 s (48 atoms, 16 k-points, light settings) to 62 s (48 atoms, 64 k-points) on 16 vCPUs, summing to 3.6 min.", "r²SCAN+U search for the lowest filling of the orbitals, 2 runs (24 atoms, 8 k-points, spin-polarised, light settings): 18 to 22 s each on 4 vCPUs (AMD EPYC).", "r²SCAN+U relaxation (24 atoms, 45 k-points, spin-polarised, 6 steps): 19 s on 16 vCPUs (AMD EPYC).", "r²SCAN+U single point (24 atoms, 45 k-points, light settings): 24 s on 4 vCPUs (AMD EPYC).", "r²SCAN+U single point with band energies, 2 runs (24 atoms, 128 k-points, spin-polarised): 29 s (bands at 6 k-points) and 49 s (bands at 42 k-points) on 16 vCPUs (AMD EPYC).", "Together these used 1.7 vCPU-hours."]}}